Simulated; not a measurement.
{"formula": "CaF2", "space_group": "P-62m", "property": "electric field gradients and quadrupole couplings", "method": {"name": "r²SCAN", "program": "dft", "known_error": "In our tests on 74 crystals, 83 quadrupole couplings of various elements lay typically 10% from the measured ones, and within 25% four times in five, though small ones can be far off."}, "notes": ["The gradients are for atoms at rest. Vzz is the tensor's principal value of largest size. A coupling is the size of eQVzz/h, for the isotope's tabulated quadrupole moment Q (Stone, IAEA, INDC(NDS)-0833, 2021). A site's number counts its element's sites in the structure's order.", "The remaining notes are on the crystal's structure and ground state.", "The gap of a halide in r²SCAN is typically 25 to 35% too narrow, by our tests."], "values": {"sites": {"Ca1": {"Vzz_1e21_V_per_m2": -2.39, "asymmetry": 0.0, "Vzz_axis": "along c", "isotope": "43Ca", "quadrupole_coupling_size_MHz": 2.35, "highest_NQR_line_MHz": 0.505}, "Ca2": {"Vzz_1e21_V_per_m2": 3.35, "asymmetry": 0.0, "Vzz_axis": "along c", "isotope": "43Ca", "quadrupole_coupling_size_MHz": 3.31, "highest_NQR_line_MHz": 0.708}, "F1": {"Vzz_1e21_V_per_m2": -2.75, "asymmetry": 0.73}, "F2": {"Vzz_1e21_V_per_m2": 0.54, "asymmetry": 0.76}}}, "structure": {"cell": {"a": 6.007, "c": 3.489}, "sites": [["Ca", "1a", 0, 0, 0], ["Ca", "2d", "1/3", "2/3", 0.5], ["F", "3f", 0.4107, 0, 0], ["F", "3g", 0.7422, 0, 0.5]], "relaxed_in": "r²SCAN", "starting_structure": "a calculated one from the Open Quantum Materials Database"}, "ground_state": {"method": "r²SCAN", "program": "dft", "energy_above_hull_meV_per_atom": 45, "magnetic_order": "none"}, "notes_on_the_results": {"notes": ["The remaining notes are on the crystal's structure and ground state.", "The crystal lies 45 meV per atom above another structure of this formula, a measured one (COD 2300449) in space group Fm-3m."]}, "run_times": {"this_property": ["r²SCAN single point with electric field gradients (9 atoms, 396 k-points): 9 s on 4 vCPUs (AMD EPYC)."]}}